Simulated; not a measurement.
{"formula": "ScF3", "space_group": "Pm-3m", "property": "point defect", "of": {"defect": "interstitial H"}, "method": {"name": "r²SCAN supercell at one k-point, searched from several starting structures in PBEsol, relaxed in VASP, given its energies by single points in our DFT code, corrected for its size, and set against HSE06's band edges", "program": "VASP 6.6.1 for the supercells' structures, with our DFT code for their energies, our DFT code for the band edges and the permittivity, and pydefect 0.10.1 for the correction", "known_error": "Hydrogen's levels were 0.07 eV from measured ones on average in eight semiconductors, though in wide gaps it came out deep where a shallow state is also seen; formation energies were 0.5 eV off for Schottky and Frenkel pairs, nearly all in halides, and a like calculation of neutral oxygen vacancies was 0.8 eV off. All those tests but the oxygen vacancies' had VASP's energies for the supercells, and not our DFT code's. The cells weren't relaxed again in our DFT code, which would usually change the energies only slightly. A capture's relaxation and emission peak are more sensitive to that."}, "notes": ["Charges from +1 to −1 were calculated, in a supercell of 48 atoms whose images lie 9.9 Å apart. There, at one mean-value k-point, away from Γ, VASP relaxed eight defect structures with PBEsol, and then, with r²SCAN, the best at each charge that the defect held. A relaxation stops, often at its first step in the second functional, once it is predicted to gain under 4 meV more in the first or 8 meV in the second, and that gain is counted. One that runs out of steps may have up to 50 meV left. The size correction (after Kumagai and Oba) uses a static permittivity of 7.4.", "The remaining notes are on the crystal's structure and ground state.", "The gap of a halide in r²SCAN is typically 25 to 35% too narrow, by our tests."], "caution": "Some of these results are doubtful; see the notes after them.", "structure": {"cell": {"a": 4.03}, "sites": [["Sc", "1a", 0, 0, 0], ["F", "3d", 0.5, 0, 0]], "relaxed_in": "r²SCAN", "starting_structure": "a calculated one from the Materials Project"}, "values": {"host_band_gap_eV": 8.8, "stable_charges": [1, -1], "transition_levels": [{"charges": "+1/-1", "above_valence_band_eV": 6.13, "below_conduction_band_eV": 2.66}], "formation_energy_with_fermi_level_at_valence_band_top_eV": {"+1": -3.34, "0": 2.98, "-1": 8.93}, "formation_energy_with_fermi_level_in_mid_gap_eV": 1.06, "growth_for_these_energies": {"favours_the_defect": "most", "chemical_potentials_from_elements_at_0_K_eV": {"H": -0.71}, "in_equilibrium_with": ["H₂ gas at 1000 K and 1 bar"]}, "capture_of_a_carrier": {"charge_before": -1, "captures": "hole", "zero_phonon_line_eV": 5.95, "relaxation_energy_eV": 3.39, "mean_phonon_energy_meV": null, "huang_rhys_factor": null, "classical_barrier_to_nonradiative_capture_eV": null, "emission_peak_if_radiative_eV": 2.56, "emission_width_at_300_K_eV": 1.12}}, "ground_state": {"method": "r²SCAN", "program": "our DFT code", "energy_above_hull_meV_per_atom": 0, "magnetic_order": "none"}, "notes_on_the_results": {"notes": ["Aligned by the mean electrostatic potential, HSE06's valence-band top lies 1.04 eV below r²SCAN's, and its conduction-band bottom 0.73 eV above r²SCAN's, whose gap is 7.03 eV with the supercell's settings. Unless it is said below, a deep level stays put while those edges move, so its depth changes by that edge's shift.", "The formation energies and levels are from single points in our DFT code with r²SCAN, at the same k-point, on the structures that VASP relaxed: the perfect cell's and the defect's at charges of +1, 0 and −1. The elements' energies are our DFT code's too, as the chemical potentials are. The structures, the spins, the orbitals that decide which states count and the relaxation that follows a capture are VASP's. So are r²SCAN's own gap and band edges above, and the energy by which the perfect crystal traps a carrier, which therefore compares only roughly with the energies here.", "The level (+1/−1) takes more than one electron at once (negative U), and there the charge 0 lies 0.18 eV higher.", "At a charge of +1, it has 2 F at 1.12 to 1.20 Å. At a charge of −1, it has 2 Sc at 1.99 Å and 1 F at 2.27 Å, and one F atom has moved 1.2 Å away from it.", "At a charge of −1 the defect can capture a hole from the valence-band top, which frees 5.95 eV. The atoms then rearrange, by 6.8 amu^½ Å in mass-weighted distance, and give 3.39 eV to phonons, so the emission peaks at 2.56 eV. Of that relaxation, 0.69 eV is the correction for the cell's size, mostly for the ions' polarisation beyond it. The motion and its forces are only those within the cell. An atom moves by 1.5 Å or more, so that distance is too long if a like site lies nearer. By the forces that set off that motion, the phonons' mean energy is 50 meV, and so the Huang–Rhys factor is 67. That makes the band 0.97 eV wide at half its height in the cold, and 1.12 eV at 300 K. The two states' parabolas cross 0.48 eV up, which is the classical barrier to capture without light. Any error in HSE06's gap passes into these energies. This capture is at the level (0/−1), 5.95 eV above the valence-band top and 2.85 eV below the conduction-band bottom. That isn't among the levels above, since the state at a charge of 0 misses being stable by 0.18 eV where it comes nearest. In that state, with one unpaired electron and 87% of the atoms' spin on one H, it has 12 F at 2.76 to 2.95 Å. One pair of parabolas doesn't describe so long a move, so the phonons' energy, the Huang–Rhys factor and the barrier can't be trusted. The hole is taken from its band's edge, though by this method it first traps itself in this crystal, by 1.77 eV, which would lower the zero-phonon line by as much. In our tests in GaN, this method's emission peaks were 0.15 to 0.9 eV too low.", "H₂ is taken as no richer than at 1000 K and 1 bar, and all else is at 0 K. Steam and hydrogen's other gaseous compounds are counted only as solids at 0 K, so in a crystal that hydrogen reduces easily the true formation energy is higher. With the Fermi level less than 3.34 eV above the valence-band top its energy is below zero, so it would form until it had pushed the Fermi level back.", "Only the nearest neighbours are listed, so longer bonds may be left out. HSE06 often makes so wide a gap too narrow, by a few tenths of an eV or, in the widest, by over 2 eV, so levels may lie further from one edge or both than is given, and one just inside the true gap may be missed. The edges' error also passes into the formation energies of charged states, and of those with a shallow or localised carrier.", "The remaining notes are on the crystal's structure and ground state.", "The crystal's relaxation began in space group R32 with 4 atoms in the primitive cell, and ended within 0.03 Å of the higher symmetry of space group Pm-3m."]}, "run_times": {"this_property": ["Our DFT code, r²SCAN single point (4 atoms, 128 k-points): 5 s on 4 vCPUs (AMD EPYC).", "Our DFT code, HSE06 single point with band energies (4 atoms, 5×5×5 k-mesh, bands at 1 k-point): 17 s on 16 vCPUs (AMD EPYC).", "Our DFT code, r²SCAN single point with band energies (4 atoms, 7×7×7 k-mesh, bands at 4 k-points): 3 s on 4 vCPUs (AMD EPYC).", "Our DFT code, r²SCAN DFPT Γ-point phonons, permittivity and Born charges with their ground state (4 atoms, 128 k-points, further k-points of its own for the field's response): 9 s on 4 vCPUs (AMD EPYC).", "pydefect, finite-size charge corrections, 9 runs: 2 to 3 s each on 4 vCPUs (AMD EPYC), summing to 23 s.", "Our DFT code, r²SCAN single point, 4 runs (1 k-point): from 9 s (48 atoms) to 23 s (49 atoms, spin-polarised) on 4 vCPUs (Intel Xeon), summing to 52 s.", "Its runs, timed or not, include those on the perfect crystal, and any on an element, but not those behind its hull of competing phases."]}}